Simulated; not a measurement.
{"material": "amorphous Si₃₂Se₆₈", "family": "selector and phase-change alloys", "design": {"base": "Se", "second": "Si", "second_percent": 32, "third": null, "third_percent": 0, "fourth": null, "fourth_percent": 0}, "nominal_atomic_percent": {"Se": 68.0, "Si": 32.0}, "method": "One cell of this glass, which learned potentials quenched from the melt and DFT then relaxed. One cell's values scatter about the glass's. The melts were cooled under a load, which was chosen to bring six trial glasses near their measured densities. So fast a quench leaves more disorder than a real glass has, and the composition may really crystallise or unmix. VASP then calculated the cells in r²SCAN+rVV10 at one k-point, without spin. A cell counts as relaxed if no force is over 0.15 eV/Å. A learned potential proposes how the ions follow a strain or a field, and directions in which it slides are pinned. That can leave one cell's modulus a fifth too high. The moduli are Voigt's averages, an upper bound. Neighbours are counted within 0.4 Å of the sum of their covalent radii but not across four-membered rings, and their means are over the atoms. The mean bond length averages each kind of bond's median. The formation energy is from the elements' crystals and molecules, whose runs had their own cutoff and k-meshes, with no correction. The electrons' responses are plain r²SCAN's. The spectrum is of independent electrons on a finer mesh, with the empty bands raised by HSE06's shift. Tauc's line is fitted where α is 100,000 to 400,000 per cm. The index is at 1550 nm, from that spectrum alone. The index leaves out the defects' absorption, below the Tauc gap or under 0.25 eV in r²SCAN. A nearly gapless cell's index can be a fifth from the others'.", "check_against_measurements": {"summary": "Against measurements on chalcogenide films and glasses, this method's mean error, and its root-mean-square error in a change, were: density 3% low and 4% (32 cases, and 1 with no value); Young's modulus 14% low and 20% (32 cases); index 7% high and 11% (18 cases); dielectric constant κ 4% high and 24% (8 cases, and 2 with no value); Tauc gap 22% low and 29% (27 cases). Over amorphous materials of all sorts, they were 1% high and 2% for 50 bond lengths, and 1% high and 13% for 53 coordination numbers. Between like materials the Tauc gap did no better than predicting no change. There were too few cases to judge dielectric constant κ. No formation energy or thermal conductivity was compared.", "properties": {"density": {"bar": "met", "least_change_taken_as_resolved": "10%"}, "Young's modulus": {"bar": "missed, with an error in a change of 20%, against a bar of 13% and 44% for predicting no change", "least_change_taken_as_resolved": "22%"}, "refractive index": {"bar": "missed, with an error in a change of 11%, against a bar of 3.5% and 22% for predicting no change", "least_change_taken_as_resolved": "13%"}, "mean bond length": {"bar": "missed, with an error in a change of 2.7% among films, against a bar of 2% and 22% for predicting no change", "least_change_taken_as_resolved": "4%"}, "mean coordination number": {"bar": "missed, with an error in a change of 13% (15% among films), against a bar of 10% and 69% for predicting no change", "least_change_taken_as_resolved": "17%"}}, "failed": {"Tauc gap, between like materials": "an error in a change of 29%, against a bar of 9% and 24% for predicting no change"}}, "atoms_in_the_cell": {"Se": 68, "Si": 32}, "density_g_per_cm3": 3.233, "youngs_modulus_gpa": 9.32, "mean_coordination": 2.64, "mean_bond_length_angstrom": 2.291, "formation_energy_ev_per_atom": -0.385, "static_dielectric_constant": 5.352, "refractive_index": 2.054, "tauc_gap_ev": 2.574, "bulk_modulus_gpa": 8.348, "shear_modulus_gpa": 3.547, "electronic_dielectric_constant": 4.265, "hse06_gap_between_levels_at_gamma_ev": 2.54, "failures": [], "structure_from_the_learned_potential": {"cubic_cell_side_angstrom": 14.787, "positions_angstrom": {"Se": [[3.283, 0.937, 13.156], [3.011, 4.474, 11.739], [9.736, 1.111, 13.471], [9.029, 1.692, 9.136], [8.958, 9.597, 9.704], [10.431, 4.884, 8.882], [12.33, 6.522, 0.587], [3.894, 4.18, 5.02], [12.434, 7.37, 10.214], [11.562, 12.549, 13.456], [3.091, 13.024, 8.912], [8.999, 13.292, 10.903], [3.847, 9.275, 8.475], [10.061, 10.628, 4.957], [11.097, 11.896, 3.273], [1.841, 14.712, 1.591], [4.792, 7.839, 4.609], [13.567, 10.766, 5.918], [12.325, 2.062, 7.424], [7.857, 5.629, 6.263], [2.898, 12.804, 0.618], [6.414, 1.557, 0.552], [1.241, 6.34, 0.895], [7.223, 9.489, 12.755], [12.298, 0.397, 10.887], [11.73, 3.256, 1.189], [0.395, 2.903, 2.531], [5.367, 8.069, 9.827], [9.423, 8.373, 1.685], [7.891, 8.037, 3.464], [8.836, 6.485, 11.772], [7.655, 12.928, 0.039], [7.573, 13.839, 7.367], [10.793, 8.093, 6.935], [8.773, 4.824, 0.224], [11.135, 13.538, 7.715], [6.16, 2.132, 11.622], [5.983, 2.46, 6.857], [6.063, 13.34, 13.123], [2.318, 9.428, 2.227], [0.237, 3.215, 13.823], [14.462, 11.638, 2.177], [7.013, 4.147, 3.247], [3.079, 1.891, 9.399], [14.776, 14.274, 8.006], [5.539, 10.789, 2.469], [0.513, 10.543, 9.344], [0.941, 2.831, 6.456], [1.297, 6.474, 4.951], [3.658, 3.822, 0.887], [9.647, 0.311, 2.112], [5.997, 11.752, 9.973], [14.58, 3.682, 10.012], [0.475, 13.196, 11.678], [2.65, 12.527, 4.349], [13.143, 0.221, 0.422], [14.049, 14.199, 4.473], [9.124, 2.049, 5.399], [13.439, 5.527, 6.797], [11.753, 4.375, 12.44], [2.597, 5.655, 8.336], [11.008, 8.909, 13.115], [5.064, 7.302, 0.879], [14.362, 9.811, 13.027], [12.864, 8.275, 3.533], [10.552, 5.435, 3.828], [12.089, 11.321, 10.236], [3.105, 10.528, 12.006]], "Si": [[11.894, 6.47, 8.173], [3.901, 2.376, 11.475], [13.846, 2.358, 0.774], [1.397, 4.074, 0.802], [3.364, 6.151, 4.02], [8.319, 5.873, 4.04], [3.82, 11.086, 9.876], [11.886, 9.294, 5.325], [9.253, 14.241, 8.857], [0.885, 12.81, 9.482], [3.346, 11.47, 2.459], [12.676, 0.154, 8.652], [14.023, 3.537, 7.81], [8.289, 0.294, 0.291], [11.168, 7.142, 2.463], [9.148, 8.73, 11.798], [7.92, 1.304, 7.185], [3.389, 5.97, 1.644], [0.876, 13.333, 3.13], [5.541, 0.779, 13.377], [10.814, 4.999, 14.468], [13.236, 12.078, 4.059], [0.903, 10.955, 11.578], [7.398, 3.553, 5.433], [4.487, 8.779, 2.54], [11.241, 13.159, 11.29], [11.041, 1.141, 0.527], [2.072, 3.916, 9.724], [6.818, 9.726, 10.507], [2.093, 4.788, 6.279], [10.849, 5.847, 10.913], [12.302, 10.659, 12.398]]}}, "structure_relaxed_by_dft": {"cubic_cell_side_angstrom": 14.767, "positions_angstrom": {"Se": [[3.237, 0.935, 13.153], [2.974, 4.478, 11.735], [9.7, 1.135, 13.44], [9.04, 1.705, 9.195], [8.96, 9.582, 9.705], [10.405, 4.873, 8.878], [12.331, 6.486, 0.549], [3.907, 4.147, 4.99], [12.44, 7.32, 10.229], [11.515, 12.515, 13.464], [3.085, 12.984, 8.892], [8.959, 13.259, 10.924], [3.839, 9.213, 8.486], [10.073, 10.6, 4.953], [11.082, 11.944, 3.316], [1.821, 14.689, 1.496], [4.797, 7.833, 4.561], [13.569, 10.766, 5.912], [12.295, 2.036, 7.422], [7.844, 5.745, 6.214], [2.771, 12.719, 0.527], [6.385, 1.51, 0.596], [1.25, 6.301, 0.888], [7.208, 9.448, 12.752], [12.283, 0.392, 10.9], [11.716, 3.224, 1.216], [0.408, 2.857, 2.51], [5.307, 8.051, 9.926], [9.475, 8.409, 1.637], [7.885, 8.074, 3.355], [8.846, 6.468, 11.794], [7.678, 12.886, 14.697], [7.536, 13.888, 7.381], [10.841, 8.123, 6.965], [8.74, 4.813, 0.248], [11.094, 13.509, 7.74], [6.128, 2.161, 11.658], [6.011, 2.589, 6.963], [6.001, 13.332, 13.084], [2.308, 9.424, 2.178], [0.238, 3.176, 13.787], [14.425, 11.636, 2.166], [6.993, 4.15, 3.251], [3.051, 1.87, 9.406], [14.74, 14.245, 8.015], [5.535, 10.788, 2.389], [0.508, 10.527, 9.377], [0.925, 2.804, 6.419], [1.313, 6.439, 4.911], [3.678, 3.795, 0.853], [9.62, 0.26, 2.091], [5.994, 11.714, 9.934], [14.542, 3.661, 9.988], [0.497, 13.201, 11.694], [2.689, 12.547, 4.276], [13.109, 0.189, 0.405], [14.08, 14.211, 4.481], [9.11, 2.124, 5.442], [13.4, 5.496, 6.773], [11.707, 4.303, 12.442], [2.573, 5.617, 8.305], [11.018, 8.873, 13.087], [5.053, 7.295, 0.817], [14.352, 9.802, 13.047], [12.91, 8.275, 3.511], [10.534, 5.496, 3.813], [12.078, 11.314, 10.23], [3.114, 10.496, 12.008]], "Si": [[11.883, 6.449, 8.179], [3.872, 2.376, 11.48], [13.827, 2.318, 0.758], [1.41, 4.036, 0.783], [3.391, 6.125, 3.979], [8.298, 5.92, 3.98], [3.814, 11.038, 9.86], [11.91, 9.277, 5.302], [9.215, 14.235, 8.888], [0.888, 12.791, 9.493], [3.335, 11.464, 2.386], [12.646, 0.141, 8.665], [13.995, 3.511, 7.785], [8.266, 0.27, 0.268], [11.205, 7.162, 2.43], [9.143, 8.712, 11.798], [7.917, 1.379, 7.235], [3.411, 5.943, 1.611], [0.882, 13.337, 3.082], [5.499, 0.776, 13.393], [10.785, 4.953, 14.483], [13.233, 12.09, 4.068], [0.913, 10.954, 11.602], [7.392, 3.639, 5.461], [4.482, 8.77, 2.487], [11.207, 13.139, 11.296], [11.011, 1.125, 0.514], [2.055, 3.901, 9.719], [6.811, 9.697, 10.5], [2.094, 4.752, 6.243], [10.845, 5.803, 10.929], [12.292, 10.647, 12.394]]}}, "run_times": ["melt and quench on a learned NEP in LAMMPS, and an anneal on PET-MAD-S 1.6, 6 runs (100 atoms): 997 to 1,297 s each on 4 vCPUs (AMD EPYC).", "r²SCAN+rVV10 relaxation in VASP, 6 runs (100 atoms): 373 to 9,435 s each on 16 vCPUs (AMD EPYC, Intel Xeon).", "r²SCAN response to a field in VASP, 4 runs (100 atoms): 891 to 1,786 s each on 16 vCPUs (AMD EPYC, Intel Xeon).", "r²SCAN+rVV10 force constants in VASP, 4 runs (100 atoms): 722 to 1,185 s each on 16 vCPUs (AMD EPYC).", "r²SCAN+rVV10 elastic constants in VASP, 5 runs (100 atoms): 639 to 1,347 s each on 16 vCPUs (AMD EPYC, Intel Xeon).", "HSE06 levels in VASP, 4 runs (100 atoms): 128 to 251 s each on 16 vCPUs (AMD EPYC, Intel Xeon).", "r²SCAN optical spectrum in VASP, 4 runs (100 atoms): 441 to 1,116 s each on 16 vCPUs (AMD EPYC, Intel Xeon).", "r²SCAN+rVV10 elastic constants in VASP, with no result: 4,068 s on 16 vCPUs (AMD EPYC)."]}